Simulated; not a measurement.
{"series": "Knocking the modifier's own atom off bare Cu(111), along the normal (3 in the cell, or 4.6 per nm²)", "what_changes": "the modifier, and with it the site", "about": "These values are gathered from the members' own records, and the series may have further members that aren't given here. A pair of members is compared in the methods that have both. The methods disagree on it if two put it in opposite orders, each by more than any stated margin, and it's otherwise too close to tell if one is within that margin. Signs are counted likewise. A percentage is null where the mean size is within the margin. Agreement between methods doesn't show that they're right.", "quantities": [{"quantity": "the least kick that takes it off, in eV", "methods_and_checks": ["Molecular dynamics in r²SCAN in VASP, on few k-points, with each threshold found to within 3%. Where surfaces are compared, each has one site, chosen for its few bonds to the host, and beside a foreign atom if any is. It needn't be the easiest site. A group's atoms all get the same velocity, and the threshold for a recoil of just one of them could be quite different. A sample was searched again in other functionals. Three thresholds in r²SCAN were checked against electron-beam damage. A threshold's largest part is the energy to free an atom, which was checked by 24 elements' cohesive energies, without zero-point or spin–orbit terms. In r²SCAN those are a mean of 0.36 eV (6%) off, and the differences between elements 0.51 eV (25%), of which 94% have the right sign. The three thresholds meet the marks that were set beforehand, but those differences miss theirs, of 20%, so a comparison between elemental solids is rough."], "members": [{"member": "added Br: Br from atom 61, with 3 bonds to Cu", "r²SCAN": 3.45}, {"member": "added Cl: Cl from atom 60, with 3 bonds to Cu", "r²SCAN": 3.6}, {"member": "added F: F from atom 62, with 3 bonds to Cu", "note": "Its own record lists doubts.", "r²SCAN": 4.16}, {"member": "added H: H from atom 61, with 3 bonds to Cu", "r²SCAN": 2.72}, {"member": "added I: I from atom 60, with 3 bonds to Cu", "r²SCAN": 3.07}, {"member": "added N: N from atom 62, with 4 bonds to Cu", "note": "Its own record lists doubts.", "r²SCAN": 5.27}, {"member": "added O: O from atom 60, with 3 bonds to Cu", "r²SCAN": 5.0}, {"member": "added S: S from atom 60, with 3 bonds to Cu", "note": "Its own record lists doubts.", "r²SCAN": 4.81}]}, {"quantity": "the frozen removal energy, in eV", "methods_and_checks": ["In VASP, on few k-points. The energy to take the kicked atoms far away with every atom frozen, theirs and the slab's, as single points on the r²SCAN structure. The slab and the free atoms are each neutral, and each the lowest that a few starting spins led to. The other methods start from r²SCAN's electronic states, and only rVV10 has long-range dispersion. Nothing relaxes, so it's more than a desorption energy. It can't be measured."], "members": [{"member": "added Br: Br from atom 61, with 3 bonds to Cu", "r²SCAN": 3.25, "r²SCAN+rVV10": 3.46, "PBEsol": 3.4, "RPBE": 2.55}, {"member": "added Cl: Cl from atom 60, with 3 bonds to Cu", "r²SCAN": 3.46, "r²SCAN+rVV10": 3.64, "PBEsol": 3.67, "RPBE": 2.86}, {"member": "added F: F from atom 62, with 3 bonds to Cu", "note": "Its own record lists doubts.", "r²SCAN": 4.02, "r²SCAN+rVV10": 4.12, "PBEsol": 4.3, "RPBE": 3.59}, {"member": "added H: H from atom 61, with 3 bonds to Cu", "r²SCAN": 2.7, "r²SCAN+rVV10": 2.74, "PBEsol": 2.78, "RPBE": 2.37}, {"member": "added I: I from atom 60, with 3 bonds to Cu", "r²SCAN": 2.85, "r²SCAN+rVV10": 3.14, "PBEsol": 3.09, "RPBE": 2.15}, {"member": "added N: N from atom 62, with 4 bonds to Cu", "note": "Its own record lists doubts.", "r²SCAN": 4.82, "r²SCAN+rVV10": 4.95, "PBEsol": 5.62, "RPBE": 4.35}, {"member": "added O: O from atom 60, with 3 bonds to Cu", "r²SCAN": 4.77, "r²SCAN+rVV10": 4.87, "PBEsol": 5.33, "RPBE": 4.23}, {"member": "added S: S from atom 60, with 3 bonds to Cu", "note": "Its own record lists doubts.", "r²SCAN": 4.54, "r²SCAN+rVV10": 4.75, "PBEsol": 4.96, "RPBE": 3.89}], "agreement": {"margin": 0.1, "all methods": {"on_each_member's_sign": {"agree": 8, "disagree": 0}, "on_each_pair's_order": {"agree": 26, "disagree": 1, "too_close_to_tell": 1}}, "r²SCAN+rVV10 against r²SCAN": {"on_each_member's_sign": {"agree": 8, "disagree": 0}, "on_each_pair's_order": {"agree": 27, "disagree": 0, "too_close_to_tell": 1}, "mean_difference": 0.158, "mean_absolute_difference_as_percent_of_the_mean_size": 4.1, "mean_absolute_difference_in_changes_between_members_as_percent_of_their_mean_size": 9.3}, "PBEsol against r²SCAN": {"on_each_member's_sign": {"agree": 8, "disagree": 0}, "on_each_pair's_order": {"agree": 27, "disagree": 0, "too_close_to_tell": 1}, "mean_difference": 0.342, "mean_absolute_difference_as_percent_of_the_mean_size": 9.0, "mean_absolute_difference_in_changes_between_members_as_percent_of_their_mean_size": 26.9}, "RPBE against r²SCAN": {"on_each_member's_sign": {"agree": 8, "disagree": 0}, "on_each_pair's_order": {"agree": 26, "disagree": 1, "too_close_to_tell": 1}, "mean_difference": -0.552, "mean_absolute_difference_as_percent_of_the_mean_size": 14.5, "mean_absolute_difference_in_changes_between_members_as_percent_of_their_mean_size": 15.7}}}]}